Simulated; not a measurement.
{"formula": "FePd9Sb2", "space_group": "P4/mmm", "property": "electric field gradients and quadrupole couplings", "method": {"name": "r²SCAN", "program": "our DFT code", "known_error": "In our tests on 74 crystals, none a known magnet or with a U, 83 quadrupole couplings lay typically 10% from the measured ones, but small ones can be far off, and in four salts with nearly degenerate d orbitals Fe's Mössbauer splittings were mostly 1.6 to 3 times too large."}, "notes": ["The gradients are for atoms at rest. Vzz is the tensor's principal value of largest size. A coupling is the size of eQVzz/h, for the isotope's tabulated quadrupole moment Q (Stone, IAEA, INDC(NDS)-0833, 2021). A site's number counts its element's sites in the structure's order.", "Spin–orbit coupling is left out, which can move the gradients at and beside Sb. In our tests it moved some heavy elements' by next to nothing, and Bi's in Bi₂Se₃ by over half.", "The gradients are those of the magnetic state, whose order, uneven filling of the orbitals or slight distortion can give a site a gradient or an asymmetry that the structure's symmetry forbids. Where it makes a site's atoms differ, the largest is given. An NQR line leaves out the hyperfine field of that order, which would split it.", "The remaining notes are on the crystal's structure and ground state.", "r²SCAN puts the magnetic metals Cr, Fe and Co too low in energy beside many of their compounds, so one that has been made can seem unstable, most of all where that element is among its competing phases.", "r²SCAN can give a metal moments that are too large, or that the real one lacks, and can choose the wrong order."], "caution": "Some of these results are doubtful; see the notes after them.", "structure": {"cell": {"a": 3.977, "c": 11.852}, "sites": [["Fe", "1a", 0, 0, 0], ["Pd", "1c", 0.5, 0.5, 0], ["Pd", "2e", 0, 0.5, 0.5], ["Pd", "2h", 0.5, 0.5, 0.3319], ["Pd", "4i", 0, 0.5, 0.1576], ["Sb", "2g", 0, 0, 0.324]], "relaxed_in": "r²SCAN", "starting_structure": "a calculated one from the Alexandria database"}, "values": {"sites": {"Fe": {"Vzz_1e21_V_per_m2": -0.44, "asymmetry": 0.0}, "Pd1": {"Vzz_1e21_V_per_m2": -4.18, "asymmetry": 0.0, "isotope": "105Pd", "quadrupole_coupling_size_MHz": 66.7, "highest_NQR_line_MHz": 20.0}, "Pd2": {"Vzz_1e21_V_per_m2": -8.94, "asymmetry": 0.11, "isotope": "105Pd", "quadrupole_coupling_size_MHz": 143, "highest_NQR_line_MHz": 42.7}, "Pd3": {"Vzz_1e21_V_per_m2": -9.63, "asymmetry": 0.0, "isotope": "105Pd", "quadrupole_coupling_size_MHz": 154, "highest_NQR_line_MHz": 46.1}, "Pd4": {"Vzz_1e21_V_per_m2": -6.71, "asymmetry": 0.27, "isotope": "105Pd", "quadrupole_coupling_size_MHz": 107, "highest_NQR_line_MHz": 31.7}, "Sb": {"Vzz_1e21_V_per_m2": 0.66, "asymmetry": 0.0, "Vzz_axis": "along c", "isotope": "121Sb", "quadrupole_coupling_size_MHz": 8.73, "highest_NQR_line_MHz": 2.62}}}, "ground_state": {"method": "r²SCAN", "program": "our DFT code", "energy_above_hull_meV_per_atom": 38, "magnetic_order": "ferromagnetic"}, "notes_on_the_results": {"notes": ["At Sb, a coarser mesh of k-points changes the gradient by 5%.", "By Löwdin's projections, Sb's p orbital along the axis of Vzz holds 1.05 electrons, and the two across it 1.04 each on average. These counts move charge from anions to cations, so they compare only between sites with like neighbours, and to about 0.03 electron. In our tests an imbalance of under 0.2 electron followed the gradient poorly.", "The gradient at Pd1, Pd2, Pd3 and Pd4 is what is left of large parts that cancel. In our repeats of gradients over 0.3 × 10²¹ V/m² that passed our other checks, our DFT code's and VASP's sizes differed by over a quarter at 3 of 36 sites of Pd and 12 of 55 of Pt.", "At Fe, Pd1, Pd2, Pd3 and Pd4, a coarser mesh of k-points may change the gradient by up to a quarter, or by 0.04 × 10²¹ V/m² where it is small."]}, "run_times": {"this_property": ["Our DFT code, r²SCAN single point with electric field gradients, 2 runs (12 atoms, spin-polarised): 36 s (486 k-points) and 40 s (1,014 k-points) on 16 vCPUs.", "Our DFT code, r²SCAN single point (12 atoms, 1,024 k-points, spin-polarised): 61 s on 16 vCPUs (AMD EPYC).", "Together these used 37 vCPU-minutes."]}}